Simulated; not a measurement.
{"formula": "SrZrSi2O7", "space_group": "P2_1/c", "property": "surface energy and band edges", "of": {"face": "(3 0 -2)", "termination": "SrZrSiO4, with O at 0.30 Å beneath it as cut"}, "method": {"name": "r²SCAN on a slab, with HSE06 for the band edges that are marked so", "program": "dft", "known_error": "In our tests on ten faces, ionisation energies were on average 0.4 eV off in HSE06 and 0.8 in r²SCAN, and up to 1.1 and 1.7 too low (MgO), and seven faces' affinities 0.3 and 0.4 eV off on average, and up to 0.9 and 1.2; the surface energy is untested."}, "notes": ["The cut parts groups that share a corner in the crystal, and leaves the bridging O on only one of them. Such a face may bond again in a way that wasn't found, and lie much lower.", "The band edges are the crystal's own, and leave out the face's states in the gap.", "The slab is bare and stoichiometric. A learned potential (PET-OMat) chose its cut and starting positions, from which r²SCAN relaxed it, with its middle held. A reconstruction may have been missed.", "The remaining notes are on the crystal's structure and ground state.", "The gap in r²SCAN is typically 20 to 30% too narrow, by our tests."], "caution": "Some of these results are doubtful; see the notes after them.", "structure": {"cell": {"a": 7.782, "b": 8.085, "c": 10.087, "beta": 111.87}, "sites": [["Sr", "4e", 0.2168, 0.0181, 0.2052], ["Zr", "4e", 0.2437, 0.0112, 0.7543], ["Si", "4e", 0.1754, 0.7139, 0.9599], ["Si", "4e", 0.4353, 0.2477, 0.5421], ["O", "4e", 0.0251, 0.5921, 0.8498], ["O", "4e", 0.1317, 0.5944, 0.406], ["O", "4e", 0.196, 0.7053, 0.1251], ["O", "4e", 0.3103, 0.2301, 0.8752], ["O", "4e", 0.3285, 0.1345, 0.6176], ["O", "4e", 0.3678, 0.6553, 0.9384], ["O", "4e", 0.4884, 0.079, 0.1296]], "relaxed_in": "r²SCAN", "starting_structure": "a measured one from the Crystallography Open Database", "slab": {"atoms": 264, "thickness_A": 15.4, "surface_cell": {"a": 8.09, "b": 28.41, "gamma": 90.0}}}, "values": {"surface_energy_J_per_m2": 1.46, "ionisation_energy_eV": 6.76, "electron_affinity_eV": 1.23, "ionisation_energy_hse06_eV": 7.55, "electron_affinity_hse06_eV": 0.81, "gap_at_face_eV": 2.85, "filled_surface_states_above_valence_top_eV": 0.78, "empty_surface_states_below_conduction_bottom_eV": 1.9, "tensile_surface_stress_averaged_over_directions_N_per_m": -0.7, "outer_atoms_move_out_from_slab_middle_A": {"O": {"least": -0.24, "greatest": 0.38}, "Sr": -0.21, "Zr": -0.27, "Si": -0.48}}, "ground_state": {"method": "r²SCAN", "program": "dft", "energy_above_hull_meV_per_atom": 9, "magnetic_order": "none"}, "notes_on_the_results": {"notes": ["Relaxing forms new Si–O bonds of 1.77 Å in place of severed ones.", "It moves Si atoms by up to 1.2 Å, so the values are of a face that has rearranged, and may no longer end as it was cut.", "The surface energy isn't converged with thickness: a thinner slab gives 1.58 J/m².", "The face's states suggest that broken Si–O bonds are left dangling, and a face that rebonds can have a far lower energy and other band edges.", "The surface stress isn't converged with thickness: a thinner slab gives -0.5 N/m.", "The cut breaks 5.2 Sr–O (2.55 to 2.60 Å), 3.5 Si–O (1.61 to 1.66 Å) and 3.5 Zr–O (2.07 to 2.20 Å) bonds per nm², for the two new faces together."]}, "run_times": {"this_property": ["The learned potential PET-OMat, first guess at the structure, which DFT may not use (44 atoms): 16 s on 4 vCPUs (AMD EPYC).", "The learned potential PET-OMat, screening and relaxations of candidate slabs, 5 runs: from 8 s (at most 128 atoms) to 14 min (at most 200 atoms, 7 faces) on 16 vCPUs, summing to 36 min.", "r²SCAN relaxation in a fixed cell (88 atoms, 4 k-points, cell with vacuum, 6 steps): 2.1 min on 4 vCPUs (Intel Xeon 6975P-C).", "r²SCAN single point, 2 runs: 54 s (44 atoms, 24 k-points) and 68 s (88 atoms, 6 k-points, cell with vacuum) on 4 vCPUs (Intel Xeon).", "r²SCAN relaxation in a fixed cell, 5 runs (cell with vacuum): from 60 s (88 atoms, 6 k-points, 8 steps) to 3.3 min (264 atoms, 2 k-points, 10 steps) on 16 vCPUs, summing to 8.6 min.", "r²SCAN single point, 9 runs: from 11 s (44 atoms, 30 k-points) to 2.2 min (264 atoms, 3 k-points, cell with vacuum) on 16 vCPUs (Intel Xeon), summing to 8.4 min.", "r²SCAN single point (44 atoms, 18 k-points): 25 s on 4 vCPUs (Intel Xeon).", "r²SCAN single point with band energies, 4 runs: from 11 s (44 atoms, 18 k-points, bands at 1 k-point) to 6.6 min (264 atoms, 3 k-points, bands at 10 k-points, cell with vacuum) on 16 vCPUs (Intel Xeon), summing to 11 min.", "r²SCAN single point with band energies (44 atoms, 12 k-points, bands at 1 k-point): 37 s on 4 vCPUs (Intel Xeon).", "HSE06 single point with band energies (44 atoms, 12 k-points, bands at 3 k-points): 59 s on 16 vCPUs (AMD EPYC).", "HSE06 single point, 3 runs (cell with vacuum): from 1.9 min (88 atoms, 4 k-points) to 7.0 min (176 atoms, 2 k-points) on 16 vCPUs (Intel Xeon), summing to 11 min.", "Together these used 21 vCPU-hours.", "These runs were for 3 cuts of its faces together."]}}